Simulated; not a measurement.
{"material": "amorphous Si₈₉Al₁₁ oxynitride with 85% N", "nominal_atomic_percent": {"Al": 4.65, "N": 49.06, "O": 8.66, "Si": 37.63}, "how_its_cells_were_made": "The learned potential PET-MAD-S 1.6 cooled 6 melts of about 103 atoms (starting temperature 3700 to 4200 K) at 81 to 92 K/ps, with its pressure corrected to DFT's, to 45% of their starting temperature, and then to 300 K in a few ps. VASP, in r²SCAN+rVV10 without spin, then relaxed each glass's atoms and volume at 0 K. Springs kept the hot anions from pairing. So fast a quench leaves more disorder than a real glass has, and the composition may really crystallise or unmix.", "cell": "Number 1 of 6. One cell's values scatter about the glass's.", "atoms_in_the_cell": {"Al": 5, "N": 51, "O": 9, "Si": 39}, "structure": {"method": "A learned potential's quench, last relaxed in r²SCAN+rVV10 by our DFT code.", "cubic_cell_side_angstrom": 10.617, "positions_angstrom": {"Al": [[6.18, 9.86, 7.43], [0.23, 10.42, 0.31], [10.39, 5.87, 0.93], [7.83, 3.02, 6.96], [9.23, 0.03, 3.2]], "N": [[0.68, 1.42, 1.24], [8.37, 1.64, 2.61], [9.84, 5.79, 9.78], [3.96, 1.46, 6.0], [6.26, 6.26, 6.25], [1.96, 4.89, 8.65], [10.4, 8.26, 10.5], [2.29, 3.81, 6.0], [1.38, 2.84, 3.53], [0.79, 1.84, 6.14], [8.57, 0.81, 5.04], [10.47, 7.99, 4.22], [8.21, 7.1, 8.4], [6.92, 9.56, 9.17], [5.68, 0.93, 8.29], [5.84, 1.43, 3.58], [8.97, 1.68, 7.53], [6.36, 5.47, 1.34], [8.89, 4.58, 7.29], [0.75, 6.04, 6.24], [10.22, 4.18, 4.69], [9.19, 6.96, 2.14], [1.47, 5.77, 3.54], [9.18, 10.13, 1.29], [8.99, 1.96, 10.53], [7.08, 7.0, 3.45], [5.42, 4.89, 4.15], [8.26, 9.21, 3.82], [1.85, 9.54, 0.73], [4.72, 8.64, 7.54], [7.46, 3.3, 5.1], [2.83, 7.58, 9.54], [4.27, 9.97, 10.0], [4.62, 7.57, 4.94], [4.38, 4.93, 9.94], [0.38, 2.81, 9.47], [10.57, 0.07, 9.1], [2.07, 8.4, 5.07], [3.67, 5.16, 1.97], [7.51, 8.87, 6.51], [7.58, 7.85, 0.55], [5.83, 3.38, 7.06], [3.54, 6.15, 7.27], [10.61, 10.02, 6.34], [5.01, 3.16, 1.56], [10.46, 4.16, 1.59], [6.42, 0.79, 0.71], [1.48, 6.58, 1.02], [8.77, 6.58, 5.44], [0.49, 0.03, 3.66], [3.07, 2.32, 8.19]], "O": [[3.95, 10.09, 4.06], [7.23, 4.7, 9.49], [5.83, 6.92, 9.54], [3.88, 0.74, 1.7], [6.09, 10.55, 5.62], [0.23, 8.06, 8.03], [2.56, 3.18, 0.13], [2.24, 9.74, 8.04], [3.27, 7.79, 2.7]], "Si": [[3.48, 8.53, 4.17], [4.68, 7.22, 6.63], [5.87, 0.12, 9.78], [8.13, 1.01, 1.04], [3.78, 4.04, 0.68], [5.36, 1.53, 1.9], [2.49, 2.16, 6.59], [4.84, 0.64, 4.78], [1.99, 3.27, 9.19], [9.11, 8.43, 1.05], [0.61, 9.67, 7.9], [9.87, 0.96, 6.25], [1.07, 6.94, 4.79], [5.89, 6.54, 4.51], [0.93, 3.21, 5.16], [0.62, 9.38, 4.84], [0.5, 4.34, 3.16], [8.81, 7.56, 3.91], [6.1, 4.22, 5.6], [2.1, 5.21, 6.94], [9.77, 5.3, 5.96], [3.31, 10.29, 0.67], [2.53, 6.35, 2.31], [9.91, 7.36, 9.11], [4.76, 2.1, 7.52], [3.52, 8.96, 8.7], [7.41, 6.7, 1.84], [5.97, 5.44, 10.24], [1.61, 7.95, 0.11], [9.82, 1.61, 9.01], [7.53, 1.97, 4.06], [7.66, 9.9, 5.21], [3.27, 5.96, 9.0], [0.99, 1.38, 2.84], [7.75, 7.22, 6.64], [7.05, 7.99, 9.57], [5.24, 4.64, 2.46], [10.47, 2.77, 0.53], [8.57, 5.31, 8.78]]}}, "density": {"method": "The volume that VASP's r²SCAN+rVV10 gave after the learned potential's quench.", "known_error": "It was 4% from the measured density (root mean square) in 45 oxide glasses and dense films.", "g_per_cm3": 2.9}, "thermal_conductivity": {"method": "Calculated by the harmonic theory of Allen and Feldman, in r²SCAN+rVV10 without spin, by our plane-wave PAW DFT code. That relaxed the cell's atoms again at its volume, to 0.003 eV/Å, and found its force constants by perturbation theory, at 500 eV and Γ. They were interpolated to 4×4×4 wavevectors, with the long-ranged forces of the Born charges. A mode's diffusivity sums its couplings to the others by the heat flux, and we gave that sum's delta function a Gaussian's standard deviation of 1.8 meV, which is four spacings of the lower half of the modes. The modes have Bose–Einstein statistics, and the structure is frozen at every temperature. Anharmonicity, the long free paths of sound waves, any electrons' heat and a film's interfaces are left out.", "known_error": "It usually reads low, and it failed its check on films. For about 55 bulk oxide glasses at room temperature, it gave a median 0.8 of the measured value, and 0.65 to 1.1 for eight in ten. About a quarter of those were measured as diffusivities, which we multiplied by our own heat capacities. For 19 oxide and nitride films the median was 0.8 too, but that range was 0.5 to 1.6, and it predicted the changes between one laboratory's films no better than assuming none. In–Zn and In–Ga–Zn oxides read 0.45 to 0.75, and no oxide of Hf or Zr could be checked. Other temperatures are nearly unchecked, and the cold values can be much lower still, as Si₃N₄'s was at 100 K.", "cautions": ["Some of these results are doubtful; see the notes after them."], "at_300_k_w_per_m_k": 1.3, "along_x_y_and_z_at_300_k_w_per_m_k": [1.18, 1.24, 1.5], "by_temperature_w_per_m_k": {"100 K": 0.487, "150 K": 0.781, "200 K": 1.01, "250 K": 1.18, "300 K": 1.3, "400 K": 1.48, "500 K": 1.58, "600 K": 1.65}, "notes_on_the_results": {"cautions": ["In this cell, halving or doubling the Gaussian changes the value at 100 K by 17%."]}}, "dielectric_response": {"method": "Perturbation theory in r²SCAN+rVV10 by our DFT code, on a shifted 2×2×2 mesh, with the ions' part from the harmonic modes at Γ. One soft mode can dominate that part in a cell.", "known_error": "These weren't themselves checked against measurements. In 356 oxide cells both constants were a median 2% above those of a method in VASP, whose static constant erred by about 25% against measured oxides. That one was 1.6 to 1.8 times too high for five of nine films with much La or Zr, and only 0.4 to 0.6 of the four highest measured constants, those of Nb₂O₅, SrTa₂O₆, LaLuO₃ and a bismuth borate.", "electronic_dielectric_constant": 3.75, "static_dielectric_constant": 7.43, "mean_born_charges_e": {"Al": 2.74, "N": -2.37, "O": -1.98, "Si": 3.2}}, "run_times": ["r²SCAN+rVV10 relaxation, perturbation theory with a field and Allen–Feldman sums in our DFT code (104 atoms): 371 s on 16 vCPUs (AMD EPYC)."]}